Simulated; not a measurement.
{"material": "ZrO2 with Mg on 3.12% of the cation sites and compensating vacancies on 1.56% of the O sites, as a (001) film at -2% biaxial strain", "series": ["Fluorite oxides with 1 Mg on cation sites and 1 anion vacancy, in a cell of 32 formula units, as a (001) film at -2% strain: the host changes", "ZrO2 with 1 X on cation sites and 1 anion vacancy, in a cell of 32 formula units, as a (001) film at -2% strain: the element X changes", "ZrO2 with 1 Mg on cation sites and 1 anion vacancy, in a cell of 32 formula units, as a (001) film: the strain changes", "ZrO2 with n Mg on cation sites and n anion vacancies, in a cell of 32 formula units, as a (001) film at -2% strain: the number n changes"], "method": "Plane-wave PAW DFT in our DFT code, with static nuclei, in a neutral periodic cell of 32 formula units, Zr31MgO63. Structures were searched with the learned potential PET-MAD, which also proposed the steps, and relaxed on r²SCAN+rVV10's forces at the k-point (¼, ¼, ¼). Values in r²SCAN, PBEsol and LDA are each relaxed again in that functional, on its own lattice, and HSE06's are single points on the r²SCAN+rVV10 structures. Energies, gaps and charges are taken on four k-points that include Γ, after a search for lower electronic states, which also tries spin in the main method, and in the others if the gap is narrow. A gap is between the last filled and the first empty level there, a defect's included. The smooth cutoff is centred at 570 eV, or 510 eV in HSE06. The film is a bulk cell with no surfaces, whose plane is held at this strain from the same composition's stress-free polar phase (positive is tensile). It can stretch and shear out of that plane. The polar phase's long axis is a, its polar and spacer layers alternate along b, and its polar axis is c. Space groups are those of the pure oxides. Each phase was tested for a plateau by relaxing its atoms further, towards 0.001 eV/Å, and then its cell if they moved, and any fall of over 0.5 meV per formula unit was kept. The cations are in one fixed quasi-random arrangement. Coordinations are Hoppe's effective ones, with their weighted bond lengths. PET-MAD tried each compensating vacancy or guest anion on each site in turn, separately in each stress-free phase. The search for the tetragonal phase leans against forms in which Hf and Zr lose their eighth bond, and of two searches for a sevenfold phase, one that keeps it whole is preferred to one that half collapses. Each rival phase is clamped to the same plane, in the lowest of the orientations that fit it best. The polar phase has the film's named orientation, and is listed again in its own lowest one, which is the fair match for its rivals. Lattices are in the first one's axes. The orientations that are tried follow the pure phase's shape and symmetry, so with dopants or vacancies an untried one can lie lower. The other methods keep the main one's orientations, which needn't be their lowest, as the functionals differ in how far they favour a denser one. A phase that wasn't found may last in an orientation that fits less well. Two cells' levels are lined up by the mean electrostatic potential at their O atoms. There is no vibrational, surface or interface energy.", "known_errors": ["The checks against measurements give mean differences, for r²SCAN+rVV10 unless another method is named. Our marks were set beforehand. A value's is in brackets, and changes between compositions or stresses have to be within 50% of their size, with 80% going the right way.", "The polar phase's lattice constants, against measured ones of HfO2 with Ce, Y or Zr and of ZrO2: 0.6% off on 16 values (mark 1%). This met our marks.", "The HSE06 gap, against a film of Hf0.5Zr0.5O2: 6% too high on 1 value (mark 10%). This met our marks.", "The tetragonal phase's energy over the monoclinic's at 0 K, against the heats of that change in hot HfO2 and ZrO2: 28% too high on 2 values (mark 30%); the change is 98% off. This missed our marks.", "Whether the dopants with which one lab found a high remanent polarisation (Y, La, Sr, Ba, Nd, Sm and Er) favour polar over monoclinic HfO2, at 6.25%, more than those with a low one (Al, Ga, In, Mg, Co and Ni): 42 of 42 pairs go the right way. This met our marks. The order within either group wasn't tested.", "Which way HfO2's phases move with more Y, Sr, Ba, Mg or Ce, against experiment: 5 of 6 go the right way. This met our marks. The wrong one is Mg's.", "Other dopants weren't checked, nor the effects of vacancies or strain.", "VASP's r²SCAN+rVV10 differs by 6% on 23 energies (of 36 meV per formula unit on average).", "In undoped crystals, on 33 energies (of 47 meV per formula unit on average), the differences from the RPA are 6% for r²SCAN+rVV10, 33% for r²SCAN, 13% for PBEsol, 35% for LDA and 50% for HSE06.", "A doped cell's stress-free phases are searched twice, the second time harder. So a lower form may remain.", "Another quasi-random arrangement of the dopants changed 84 energies between phases by 24% on average, and 28 meV per formula unit at most."], "energy_over_the_polar_phase_meV_per_formula_unit": {"monoclinic (P2₁/c)": {"r²SCAN+rVV10": -22.7, "r²SCAN": -37.8, "PBEsol": -38.3, "LDA": -24.3, "HSE06": -47.0, "methods_agree_on_the_sign": "yes"}, "antipolar orthorhombic (Pbca)": {"r²SCAN+rVV10": -41.4, "r²SCAN": -36.4, "PBEsol": -37.6, "LDA": -41.4, "HSE06": -32.2, "methods_agree_on_the_sign": "yes"}, "tetragonal (P4₂/nmc)": {"r²SCAN+rVV10": 6.4, "r²SCAN": 13.1, "PBEsol": 4.7, "LDA": -16.3, "HSE06": 12.1, "methods_agree_on_the_sign": "no"}, "best-oriented polar": {"r²SCAN+rVV10": -24.5, "r²SCAN": -23.2, "PBEsol": -23.4, "LDA": -25.3, "HSE06": -21.8, "methods_agree_on_the_sign": "yes"}}, "lowest_of_these": {"r²SCAN+rVV10": "antipolar", "r²SCAN": "monoclinic or antipolar (within 2 meV)", "PBEsol": "monoclinic or antipolar (within 2 meV)", "LDA": "antipolar", "HSE06": "monoclinic"}, "changes": {"from": "ZrO2 with Mg on 3.12% of the cation sites and compensating vacancies on 1.56% of the O sites, as a (001) film at 0% biaxial strain", "the monoclinic (P2₁/c) phase's energy over that of the polar phase in the film's named orientation, in meV per formula unit": {"r²SCAN+rVV10": 5.3, "r²SCAN": 3.5, "PBEsol": 6.4, "LDA": 8.4, "HSE06": 4.5, "methods_agree_on_the_sign": "yes"}, "the antipolar orthorhombic (Pbca) phase's energy over that of the polar phase in the film's named orientation, in meV per formula unit": {"r²SCAN+rVV10": -32.1, "r²SCAN": -31.0, "PBEsol": -30.4, "LDA": -32.0, "HSE06": -29.1, "methods_agree_on_the_sign": "yes"}, "the tetragonal (P4₂/nmc) phase's energy over that of the polar phase in the film's named orientation, in meV per formula unit": {"r²SCAN+rVV10": -15.9, "r²SCAN": -12.6, "PBEsol": -18.3, "LDA": -27.4, "HSE06": -15.7, "methods_agree_on_the_sign": "yes"}, "the best-oriented polar phase's energy over that of the polar phase in the film's named orientation, in meV per formula unit": {"r²SCAN+rVV10": -24.5, "r²SCAN": -23.2, "PBEsol": -23.4, "LDA": -25.3, "HSE06": -21.8, "methods_agree_on_the_sign": "yes"}, "the polar phase's gap, in eV": {"r²SCAN+rVV10": 0.03, "r²SCAN": 0.03, "PBEsol": 0.01, "LDA": 0.03, "HSE06": 0.04, "methods_agree_on_the_sign": "too close to tell"}, "the polar phase's last filled and first empty levels, in eV": {"HSE06": [0.03, 0.06]}}, "phases": {"polar orthorhombic (Pca2₁)": {"search": "PET-MAD relaxed 17 starts, of which 17 kept this phase, and r²SCAN+rVV10 refined 1.", "r²SCAN+rVV10": {"a_b_c_A": [5.156, 4.957, 5.162], "angles_deg": [89.9, 90.2, 90.0], "volume_per_cation_site_A3": 32.98, "by_element": {"Mg": {"coordination": 5.7, "bond_A": 2.096, "bader_charge_e": 1.76}, "Zr": {"coordination": 6.7, "bond_A": 2.128, "bader_charge_e": 2.68}, "O": {"coordination": 3.4, "bond_A": 2.125, "bader_charge_e": -1.35}}, "mean_anion_shifts_from_fluorite_A": {"tetragonal_along_a": 0.332, "polar_along_c": 0.29, "antipolar_along_c": 0.287}, "mean_stress_in_the_plane_GPa": -9.4, "rms_shift_from_the_pure_phase_A": 0.09}, "r²SCAN": {"a_b_c_A": [5.171, 4.969, 5.173], "angles_deg": [89.9, 90.1, 90.0]}, "PBEsol": {"a_b_c_A": [5.143, 4.948, 5.151], "angles_deg": [89.9, 90.2, 90.0]}, "LDA": {"a_b_c_A": [5.099, 4.914, 5.115], "angles_deg": [89.9, 90.2, 90.0]}, "gap_eV": {"r²SCAN+rVV10": 4.03, "r²SCAN": 4.09, "PBEsol": 3.6, "LDA": 3.59, "HSE06": 5.18}, "lowest_sites_found": [{"what": "anion vacancy", "bonded_sites": ["Mg", "Zr", "Zr"], "nearest_dopant_A": 2.0}]}, "monoclinic (P2₁/c)": {"search": "PET-MAD relaxed 20 starts, of which 20 kept this phase, and r²SCAN+rVV10 refined 4.", "r²SCAN+rVV10": {"a_b_c_A": [5.156, 4.957, 5.377], "angles_deg": [97.9, 90.0, 90.0], "volume_per_cation_site_A3": 34.03, "by_element": {"Mg": {"coordination": 5.7, "bond_A": 2.092, "bader_charge_e": 1.76}, "Zr": {"coordination": 6.6, "bond_A": 2.119, "bader_charge_e": 2.67}, "O": {"coordination": 3.4, "bond_A": 2.119, "bader_charge_e": -1.34}}, "mean_stress_in_the_plane_GPa": -9.4}, "r²SCAN": {"a_b_c_A": [5.171, 4.969, 5.405], "angles_deg": [98.1, 90.0, 90.0]}, "PBEsol": {"a_b_c_A": [5.143, 4.948, 5.377], "angles_deg": [98.3, 90.0, 90.0]}, "LDA": {"a_b_c_A": [5.099, 4.914, 5.332], "angles_deg": [98.3, 90.0, 90.0]}, "gap_eV": {"r²SCAN+rVV10": 4.11, "r²SCAN": 4.14, "PBEsol": 3.63, "LDA": 3.62, "HSE06": 5.24}, "last_filled_and_first_empty_levels'_shifts_from_the_polar_phase_eV": {"HSE06": [-0.11, -0.05]}, "lowest_sites_found": [{"what": "anion vacancy", "bonded_sites": ["Mg", "Zr", "Zr"], "nearest_dopant_A": 2.0}]}, "antipolar orthorhombic (Pbca)": {"search": "PET-MAD relaxed 18 starts, of which 18 kept this phase, and r²SCAN+rVV10 refined 1.", "r²SCAN+rVV10": {"a_b_c_A": [5.156, 4.957, 5.263], "angles_deg": [89.7, 89.8, 90.0], "volume_per_cation_site_A3": 33.63, "by_element": {"Mg": {"coordination": 5.8, "bond_A": 2.131, "bader_charge_e": 1.77}, "Zr": {"coordination": 6.7, "bond_A": 2.145, "bader_charge_e": 2.69}, "O": {"coordination": 3.4, "bond_A": 2.142, "bader_charge_e": -1.35}}, "mean_stress_in_the_plane_GPa": -0.2}, "r²SCAN": {"a_b_c_A": [5.171, 4.969, 5.272], "angles_deg": [89.6, 89.8, 90.0]}, "PBEsol": {"a_b_c_A": [5.143, 4.948, 5.251], "angles_deg": [89.7, 89.8, 90.0]}, "LDA": {"a_b_c_A": [5.099, 4.914, 5.213], "angles_deg": [89.7, 89.8, 90.0]}, "gap_eV": {"r²SCAN+rVV10": 4.11, "r²SCAN": 4.16, "PBEsol": 3.67, "LDA": 3.65, "HSE06": 5.25}, "last_filled_and_first_empty_levels'_shifts_from_the_polar_phase_eV": {"HSE06": [-0.14, -0.06]}, "lowest_sites_found": [{"what": "anion vacancy", "bonded_sites": ["Mg", "Zr", "Zr"], "nearest_dopant_A": 2.0}]}, "tetragonal (P4₂/nmc)": {"search": "PET-MAD relaxed 18 starts, of which 18 kept this phase, and r²SCAN+rVV10 refined 2.", "r²SCAN+rVV10": {"a_b_c_A": [5.156, 4.957, 5.116], "angles_deg": [89.8, 90.1, 90.0], "volume_per_cation_site_A3": 32.69, "by_element": {"Mg": {"coordination": 5.5, "bond_A": 2.106, "bader_charge_e": 1.77}, "Zr": {"coordination": 6.9, "bond_A": 2.149, "bader_charge_e": 2.69}, "O": {"coordination": 3.5, "bond_A": 2.148, "bader_charge_e": -1.35}}, "mean_stress_in_the_plane_GPa": -7.3, "rms_shift_from_the_pure_phase_A": 0.09, "share_of_Hf_and_Zr_with_eight_bonds_of_those_that_vacancies_allow": 1}, "r²SCAN": {"a_b_c_A": [5.171, 4.969, 5.129], "angles_deg": [89.8, 90.1, 90.0]}, "PBEsol": {"a_b_c_A": [5.143, 4.948, 5.103], "angles_deg": [89.8, 90.1, 90.0]}, "LDA": {"a_b_c_A": [5.099, 4.914, 5.06], "angles_deg": [89.8, 90.1, 90.0]}, "gap_eV": {"r²SCAN+rVV10": 4.43, "r²SCAN": 4.46, "PBEsol": 3.86, "LDA": 3.82, "HSE06": 5.55}, "last_filled_and_first_empty_levels'_shifts_from_the_polar_phase_eV": {"HSE06": [-0.05, 0.32]}, "lowest_sites_found": [{"what": "anion vacancy", "bonded_sites": ["Mg", "Zr", "Zr", "Zr"], "nearest_dopant_A": 2.0}]}, "best-oriented polar": {"search": "PET-MAD relaxed 18 starts, of which 18 kept this phase, and r²SCAN+rVV10 refined 2.", "r²SCAN+rVV10": {"a_b_c_A": [5.156, 4.957, 5.285], "angles_deg": [89.7, 90.1, 90.0], "volume_per_cation_site_A3": 33.77, "by_element": {"Mg": {"coordination": 5.5, "bond_A": 2.108, "bader_charge_e": 1.77}, "Zr": {"coordination": 6.6, "bond_A": 2.14, "bader_charge_e": 2.69}, "O": {"coordination": 3.4, "bond_A": 2.138, "bader_charge_e": -1.35}}, "mean_stress_in_the_plane_GPa": -1.3}, "r²SCAN": {"a_b_c_A": [5.171, 4.969, 5.299], "angles_deg": [89.7, 90.1, 90.0]}, "PBEsol": {"a_b_c_A": [5.143, 4.948, 5.271], "angles_deg": [89.7, 90.1, 90.0]}, "LDA": {"a_b_c_A": [5.099, 4.914, 5.228], "angles_deg": [89.7, 90.1, 90.0]}, "gap_eV": {"r²SCAN+rVV10": 4.03, "r²SCAN": 4.1, "PBEsol": 3.62, "LDA": 3.6, "HSE06": 5.18}, "last_filled_and_first_empty_levels'_shifts_from_the_polar_phase_eV": {"HSE06": [-0.05, -0.05]}}, "non-polar orthorhombic (Pbcn)": {"not_found": "It wasn't found without stress, so it wasn't tried as a film."}}, "r²SCAN+rVV10_structure_of_the_polar_phase": {"cell_A": [[10.312, 0.0, 0.0], [0.0, 9.915, 0.0], [-0.029, 0.016, 10.323]], "fractional_positions": {"Mg": "0.0261 0.0297 0.0110", "Zr": "0.0171 0.0095 0.4961; 0.9853 0.2386 0.2465; 0.9856 0.2377 0.7497; 0.0145 0.5126 0.0012; 0.0170 0.5057 0.4971; 0.9854 0.7433 0.2515; 0.9909 0.7355 0.7356; 0.2317 0.0105 0.2479; 0.2282 0.0094 0.7536; 0.2647 0.2396 0.9983; 0.2668 0.2388 0.4993; 0.2337 0.5100 0.2480; 0.2350 0.5064 0.7515; 0.2607 0.7471 0.9972; 0.2670 0.7416 0.4994; 0.5177 0.0110 0.9989; 0.5170 0.0098 0.4996; 0.4837 0.2397 0.2498; 0.4842 0.2379 0.7481; 0.5101 0.5056 0.0017; 0.5164 0.5087 0.5021; 0.4812 0.7409 0.2512; 0.4828 0.7412 0.7501; 0.7373 0.0124 0.2459; 0.7384 0.0106 0.7484; 0.7709 0.2364 0.9976; 0.7670 0.2397 0.4993; 0.7349 0.5049 0.2532; 0.7352 0.5081 0.7564; 0.7491 0.7368 0.0124; 0.7644 0.7403 0.5011", "O": "0.1338 0.1514 0.1269; 0.1198 0.1479 0.3751; 0.1313 0.1443 0.6239; 0.1250 0.1558 0.8726; 0.0633 0.4152 0.1817; 0.1860 0.4108 0.4308; 0.0666 0.4105 0.6808; 0.1861 0.4167 0.9373; 0.1292 0.6509 0.1235; 0.1196 0.6460 0.3748; 0.1335 0.6434 0.6223; 0.1136 0.6456 0.8719; 0.0638 0.9142 0.1911; 0.1869 0.9124 0.4324; 0.0646 0.9099 0.6754; 0.1575 0.9037 0.9253; 0.3831 0.1031 0.1234; 0.3696 0.1027 0.3746; 0.3812 0.1016 0.6251; 0.3698 0.1003 0.8752; 0.3162 0.3393 0.1828; 0.4370 0.3364 0.4350; 0.3163 0.3373 0.6821; 0.4354 0.3363 0.9295; 0.3790 0.6050 0.1257; 0.3685 0.6028 0.3760; 0.3823 0.6031 0.6263; 0.3644 0.6064 0.8765; 0.3157 0.8406 0.1790; 0.4357 0.8381 0.4318; 0.3137 0.8377 0.6840; 0.4318 0.8420 0.9313; 0.6317 0.1472 0.1235; 0.6204 0.1456 0.3735; 0.6316 0.1467 0.6240; 0.6213 0.1458 0.8742; 0.5640 0.4109 0.1846; 0.6853 0.4114 0.4339; 0.5672 0.4124 0.6866; 0.6873 0.4160 0.9376; 0.6263 0.6417 0.1308; 0.6177 0.6463 0.3779; 0.6339 0.6454 0.6298; 0.6117 0.6448 0.8802; 0.5701 0.9069 0.1758; 0.6862 0.9111 0.4300; 0.5674 0.9108 0.6817; 0.6961 0.9109 0.9316; 0.8821 0.1054 0.1231; 0.8700 0.1029 0.3733; 0.8821 0.1035 0.6223; 0.8736 0.1009 0.8732; 0.8158 0.3380 0.1805; 0.9345 0.3371 0.4301; 0.8143 0.3387 0.6822; 0.9309 0.3483 0.9237; 0.8779 0.6041 0.1264; 0.8678 0.6035 0.3770; 0.8830 0.5996 0.6265; 0.8694 0.6392 0.8807; 0.8183 0.8402 0.1758; 0.9353 0.8353 0.4358; 0.8197 0.8381 0.6854"}}, "run_times": ["one phase's search with PET-MAD, and its r²SCAN+rVV10 relaxations in our DFT code, 5 runs (95 atoms): 528 to 656 s each on 4 vCPUs (AMD EPYC).", "one phase's search with PET-MAD, and its r²SCAN+rVV10 relaxations in our DFT code, 5 runs (95 atoms): 597 to 1,174 s each on 8 vCPUs (AMD EPYC).", "tighter r²SCAN+rVV10 relaxations of the phases in our DFT code, 6 runs (95 atoms): 39 to 152 s each on 8 vCPUs (AMD EPYC, Intel Xeon).", "one phase's r²SCAN+rVV10 relaxations in our DFT code as a clamped film, with starts and steps from PET-MAD, 5 runs (95 atoms): 148 to 441 s each on 8 vCPUs (AMD EPYC, Intel Xeon).", "r²SCAN+rVV10 single points in our DFT code, with a search for lower electronic states and Bader charges (95 atoms): 1,272 s on 8 vCPUs (Intel Xeon).", "the phases, bands and saddle relaxed again in r²SCAN, in our DFT code, with steps from PET-MAD (95 atoms): 1,850 s on 8 vCPUs (Intel Xeon).", "tighter r²SCAN relaxations of the phases in our DFT code (95 atoms): 227 s on 8 vCPUs (Intel Xeon).", "r²SCAN single points in our DFT code, with a search for lower electronic states (95 atoms): 1,566 s on 8 vCPUs (Intel Xeon).", "the phases, bands and saddle relaxed again in PBEsol, in our DFT code, with steps from PET-MAD (95 atoms): 1,036 s on 8 vCPUs (Intel Xeon).", "tighter PBEsol relaxations of the phases in our DFT code (95 atoms): 199 s on 8 vCPUs (Intel Xeon).", "PBEsol single points in our DFT code, with a search for lower electronic states (95 atoms): 363 s on 8 vCPUs (Intel Xeon).", "the phases, bands and saddle relaxed again in LDA, in our DFT code, with steps from PET-MAD (95 atoms): 1,270 s on 8 vCPUs (Intel Xeon).", "tighter LDA relaxations of the phases in our DFT code (95 atoms): 152 s on 8 vCPUs (Intel Xeon).", "LDA single points in our DFT code, with a search for lower electronic states (95 atoms): 140 s on 8 vCPUs (Intel Xeon).", "HSE06 single points in our DFT code, with a search for lower electronic states (95 atoms): 2,629 s on 16 vCPUs (AMD EPYC)."]}